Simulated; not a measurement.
{"property": "core-level binding energies and their shifts (XPS)", "surface": "Ir(111), with a quarter layer of O in fcc hollows (2×2)", "species": "CCTBA (dicobalt hexacarbonyl tert-butylacetylene), adsorbed whole. 3 of its C are each bonded to 1 Ir of the surface. Within the adsorbate 1 Co–H bond formed.", "structure_from": "r²SCAN+rVV10 in our DFT code relaxed it, after a search with a learned potential. It's the lowest structure found in which the adsorbate stays whole, but the search also met a lower product of a reaction. In that functional it lies at -1.90 eV from the clean slab and the free adsorbate.", "series": ["Core levels after adsorption of CCTBA on metals with adsorbed O, changing the metal, with its usual cover of O"], "slab": "The slab was cut from the bulk crystal, with 4 atomic layers. The lowest 2 are held at the bulk's places. Here its cell has 64 Ir, 10 O, 12 C, 2 Co and 10 H in all, on 1.02 nm², which makes 0.98 of the added species per nm².", "definition": "A binding energy is the energy that takes one electron out of that atom's core shell, with the other electrons relaxed and the nuclei held, as in the main line of an X-ray photoelectron spectrum (XPS). It counts from the Fermi level. For a shift from a gas, the clean face's work function is added. A shift is this line less the other, so that a positive one is a higher binding energy. Its initial-state part is the change in the depth of the shell's Kohn–Sham level without a hole, and its final-state part is the rest, which is negative where the hole is better screened. Satellites, multiplets and vibrations are left out.", "method": "Plane-wave PAW DFT in VASP 6.6.1, in r²SCAN, RPBE and PBEsol, all on that one structure, with a cutoff of 450 eV, real-space projectors, Gaussian smearing of 0.15 eV, a shifted 3×3 mesh, and the Coulomb kernel cut off across the vacuum. The PAW files are Ir, O, C, Co and H. Each energy is the difference of two self-consistent total energies, with and without the hole (ΔSCF). The hole is spherical and has no spin, and the rest of the core is frozen. The runs have no spin. The electron goes to the Fermi level. Our own classical correction, for a charge and its mirror image with the calculated dipole, takes out the repulsion of the hole's periodic images. Charges are Bader's, from critic2, and count the hole's own. They're only a rough guide to a shift, since a hole makes its atom's basin swell, and the border between two atoms of one element moves easily. So a species' gain of Bader electrons overstates what the hole draws from the slab, most of all where its atom is bonded to the surface. A bond here is a distance within about 0.4 Å of the sum of two covalent radii.", "scale": "The calculation gives only differences, so each functional is made to match one measured line of each element, which no shift depends on: Co 2p3/2 at 778.06 eV from the Fermi level in CoTe₂ (as given by Shelke et al., 2025); C 1s at 290.84 eV in CH4 gas (as given by Wang and Chong, 2025); O 1s at 539.9 eV in H2O gas (as given by Ozaki et al., 2016); Ir 4f7/2 at 60.8 eV from the Fermi level in iridium (as given by the X-Ray Data Booklet).", "known_errors": "Our lab check was on faces of metals, clean and with atoms or small molecules. r²SCAN missed 19 measured shifts of the substrate's own top atoms by 0.07 eV on average, or 20% of their mean size (RPBE by 0.06 eV and PBEsol by 0.06 eV), and by 0.1 at most, and had the right sign in 15 of the 15 of 0.2 eV or more. It missed 34 binding energies by 0.20 eV on average, or 0.05% (RPBE by 0.26 eV and PBEsol by 0.27 eV), and by 0.7 at most. In a change of those from one species or surface to another it missed by 0.29 eV, or 23% of the changes' mean size. That met our own marks. It had no case like this one, with such a species on this sort of substrate, so these values' errors may be larger. A transition metal's own line in a compound is less sure: r²SCAN missed 6 measured shifts of Ti, Cr, Fe and Co between gases by 0.45 eV on average, or 18% (HSE06 by 0.30 eV). The scale of Co is set in a metallic crystal, and carries over to other materials less well. On such scales r²SCAN's binding energies of gases were off from measurements by -0.1 to +0.1 eV for Sn, -1.2 to -0.3 eV for Ti, -1.1 to -0.3 eV for Cr, +0.3 to +0.4 eV for Fe and +0.2 to +0.9 eV for Co (at most 0.3%), and no other element was tested. A distance between such a line and another element's has that error too, and shifts between like compounds should be surer. On the molecules by which we chose the PAW files, r²SCAN's shifts differed on average from those of all-electron PySCF, whose whole core relaxes, by 0.04 eV for Co (5%; 2 molecules; 0.17 eV in the final-state part alone), 0.05 eV for C (1%; 10 molecules; 0.03 eV in the final-state part alone) and 0.03 eV for O (2%; 8 molecules; 0.05 eV in the final-state part alone). No all-electron calculation has tested the frozen core of Ir. In tests on Al, Cu or Ru, a line moved by 0.02 eV on average and 0.07 at most with the holes twice as far apart, at the same coverage (6 holes, in PBEsol); by 0.01 eV on average and 0.02 at most with a finer k-mesh (6 holes, in PBEsol); by 0.04 eV on average and 0.14 at most with a cutoff of 600 eV and exact projectors (6 holes, in r²SCAN). At the top of a tall species the holes' distance moved one by 0.11 eV. No thicker slab of a metal was tested. No shift of a surface species from a free molecule was checked against measurements, and such a one also has the error of the face's vacuum level. The lines are for this coverage, and include the field of the species in the other cells. In three PBEsol tests outside metals, a quarter of the coverage moved a line by 0.14 to 0.37 eV, or 14 to 27% of the species' change to the vacuum level. A line also depends on its structure: bonds 0.02 Å shorter moved one molecule's Hf 4f by 0.22 eV.", "not_calculated": "The lines of 1 further sort of atom in or beside the species.", "substrate": {"about": "Its own lines are of a hole in a supercell of 64 atoms of the bulk crystal, at the slab's calculated lattice. The scales' crystals have lattices of their own, so even a pure metal's line can differ a little from the one that sets its scale.", "binding_energy_eV": {"Ir 4f7/2": {"r²SCAN": 60.81, "RPBE": 60.81, "PBEsol": 60.81}}, "clean_face's_work_function_eV": {"r²SCAN": 5.71, "RPBE": 5.47, "PBEsol": 5.73}, "work_function_with_the_species_in_r²SCAN_eV": 5.03}, "lines": [{"line": "Co 2p3/2", "atom": "Co1", "which_is": "Co in CCTBA, bonded to 5 C and Co", "atoms_like_it_with_itself": 1, "bond_lengths_ang": {"C": [1.73, 1.84, 1.87, 2.05, 2.11], "Co": [2.7]}, "height_over_the_clean_face's_outermost_heavy_atom_ang": 1.5, "binding_energy_eV": {"r²SCAN": 779.5, "RPBE": 779.51, "PBEsol": 779.51}, "shifts": [{"from": "free CCTBA's Co bonded to 5 C and Co", "eV": {"r²SCAN": -1.68, "RPBE": -1.78, "PBEsol": -1.64}, "initial-state_part_in_r²SCAN_eV": 0.52, "final-state_part_in_r²SCAN_eV": -2.2}], "in_r²SCAN": {"bader_charge_without_and_with_the_hole_e": [0.6, 0.43], "species'_gain_of_bader_electrons_with_the_hole": 0.96, "correction_for_the_hole's_images_already_included_eV": 0.0}}, {"line": "C 1s", "atom": "C2", "which_is": "C in CCTBA, bonded to H, C and 2 Co, and to Ir of the surface", "atoms_like_it_with_itself": 1, "bond_lengths_ang": {"H": [1.27], "C": [1.34], "Co": [2.05, 2.13], "surface Ir": [2.01]}, "height_over_the_clean_face's_outermost_heavy_atom_ang": 0.9, "binding_energy_eV": {"r²SCAN": 284.3, "RPBE": 284.33, "PBEsol": 284.48}, "shifts": [{"from": "free CCTBA's C bonded to H, C and 2 Co", "eV": {"r²SCAN": -0.18, "RPBE": -0.29, "PBEsol": -0.16}, "initial-state_part_in_r²SCAN_eV": 1.89, "final-state_part_in_r²SCAN_eV": -2.07}], "in_r²SCAN": {"bader_charge_without_and_with_the_hole_e": [-0.46, -1.14], "species'_gain_of_bader_electrons_with_the_hole": 0.95, "correction_for_the_hole's_images_already_included_eV": 0.0}}, {"line": "O 1s", "atom": "O3", "which_is": "O in CCTBA, bonded to C", "atoms_like_it_with_itself": 2, "bond_lengths_ang": {"C": [1.18]}, "height_over_the_clean_face's_outermost_heavy_atom_ang": 1.4, "binding_energy_eV": {"r²SCAN": 531.1, "RPBE": 531.09, "PBEsol": 531.19}, "shifts": [{"from": "free CCTBA's O bonded to C", "eV": {"r²SCAN": -2.7, "RPBE": -2.76, "PBEsol": -2.62}, "initial-state_part_in_r²SCAN_eV": -0.14, "final-state_part_in_r²SCAN_eV": -2.56}], "in_r²SCAN": {"bader_charge_without_and_with_the_hole_e": [-1.14, -0.73], "species'_gain_of_bader_electrons_with_the_hole": 0.82, "range_of_the_like_atoms'_initial-state_shifts_from_this_one_eV": [0.0, 0.27], "correction_for_the_hole's_images_already_included_eV": 0.0}}, {"line": "O 1s", "atom": "O4", "which_is": "O in CCTBA, bonded to C", "atoms_like_it_with_itself": 4, "bond_lengths_ang": {"C": [1.14]}, "height_over_the_clean_face's_outermost_heavy_atom_ang": 4.1, "doubt": "The hole draws much of an electron from the slab, although it lies over 4 Å above the surface. That state may be weak in a spectrum, whose main line would then lie higher.", "binding_energy_eV": {"r²SCAN": 532.9, "RPBE": 532.81, "PBEsol": 532.89}, "shifts": [{"from": "free CCTBA's O bonded to C", "eV": {"r²SCAN": -0.9, "RPBE": -1.03, "PBEsol": -0.92}, "initial-state_part_in_r²SCAN_eV": 0.97, "final-state_part_in_r²SCAN_eV": -1.87}], "in_r²SCAN": {"bader_charge_without_and_with_the_hole_e": [-1.13, -0.71], "species'_gain_of_bader_electrons_with_the_hole": 0.87, "range_of_the_like_atoms'_initial-state_shifts_from_this_one_eV": [-0.01, 0.05], "correction_for_the_hole's_images_already_included_eV": -0.04}}, {"line": "Co 2p3/2", "atom": "Co5", "which_is": "Co in CCTBA, bonded to H, 5 C and Co", "atoms_like_it_with_itself": 1, "bond_lengths_ang": {"H": [1.6], "C": [1.78, 1.79, 1.8, 2.01, 2.13], "Co": [2.7]}, "height_over_the_clean_face's_outermost_heavy_atom_ang": 2.5, "binding_energy_eV": {"r²SCAN": 779.81, "RPBE": 779.85, "PBEsol": 779.84}, "shifts": [{"from": "free CCTBA's Co bonded to 5 C and Co", "eV": {"r²SCAN": -1.32, "RPBE": -1.39, "PBEsol": -1.26}, "initial-state_part_in_r²SCAN_eV": 0.87, "final-state_part_in_r²SCAN_eV": -2.19}], "in_r²SCAN": {"bader_charge_without_and_with_the_hole_e": [0.57, 0.42], "species'_gain_of_bader_electrons_with_the_hole": 0.85, "correction_for_the_hole's_images_already_included_eV": -0.02}}, {"line": "C 1s", "atom": "C6", "which_is": "C in CCTBA, bonded to O and Co, and to Ir of the surface", "atoms_like_it_with_itself": 2, "bond_lengths_ang": {"O": [1.18], "Co": [1.87], "surface Ir": [2.05]}, "height_over_the_clean_face's_outermost_heavy_atom_ang": 0.9, "binding_energy_eV": {"r²SCAN": 285.69, "RPBE": 285.61, "PBEsol": 285.82}, "shifts": [{"from": "free CCTBA's C bonded to O and Co (the mean of 6 such atoms, at 293.23 eV in r²SCAN, which lie from 293.15 to 293.38)", "eV": {"r²SCAN": -1.83, "RPBE": -1.81, "PBEsol": -1.69}, "initial-state_part_in_r²SCAN_eV": 0.87, "final-state_part_in_r²SCAN_eV": -2.7}], "in_r²SCAN": {"bader_charge_without_and_with_the_hole_e": [0.87, 0.17], "species'_gain_of_bader_electrons_with_the_hole": 1.01, "range_of_the_like_atoms'_initial-state_shifts_from_this_one_eV": [0.0, 0.08], "correction_for_the_hole's_images_already_included_eV": 0.0}}, {"line": "C 1s", "atom": "C7", "which_is": "C in CCTBA, bonded to 2 C and 2 Co", "atoms_like_it_with_itself": 1, "bond_lengths_ang": {"C": [1.34, 1.52], "Co": [2.01, 2.11]}, "height_over_the_clean_face's_outermost_heavy_atom_ang": 2.1, "binding_energy_eV": {"r²SCAN": 283.67, "RPBE": 283.73, "PBEsol": 283.92}, "shifts": [{"from": "free CCTBA's C bonded to 2 C and 2 Co", "eV": {"r²SCAN": -0.95, "RPBE": -1.04, "PBEsol": -0.9}, "initial-state_part_in_r²SCAN_eV": 1.24, "final-state_part_in_r²SCAN_eV": -2.19}], "in_r²SCAN": {"bader_charge_without_and_with_the_hole_e": [-0.14, -1.21], "species'_gain_of_bader_electrons_with_the_hole": 0.86, "correction_for_the_hole's_images_already_included_eV": -0.01}}, {"line": "C 1s", "atom": "C8", "which_is": "C in CCTBA, bonded to O and Co", "atoms_like_it_with_itself": 4, "bond_lengths_ang": {"O": [1.14], "Co": [1.78]}, "height_over_the_clean_face's_outermost_heavy_atom_ang": 4.1, "doubt": "The hole draws much of an electron from the slab, although it lies over 4 Å above the surface. That state may be weak in a spectrum, whose main line would then lie higher.", "binding_energy_eV": {"r²SCAN": 286.44, "RPBE": 286.24, "PBEsol": 286.46}, "shifts": [{"from": "free CCTBA's C bonded to O and Co (the mean of 6 such atoms, at 293.23 eV in r²SCAN, which lie from 293.15 to 293.38)", "eV": {"r²SCAN": -1.08, "RPBE": -1.18, "PBEsol": -1.05}, "initial-state_part_in_r²SCAN_eV": 1.02, "final-state_part_in_r²SCAN_eV": -2.1}], "in_r²SCAN": {"bader_charge_without_and_with_the_hole_e": [1.01, 0.35], "species'_gain_of_bader_electrons_with_the_hole": 0.88, "range_of_the_like_atoms'_initial-state_shifts_from_this_one_eV": [-0.04, 0.05], "correction_for_the_hole's_images_already_included_eV": -0.02}}, {"line": "C 1s", "atom": "C9", "which_is": "C in CCTBA, bonded to 3 H and C", "atoms_like_it_with_itself": 3, "bond_lengths_ang": {"H": [1.09, 1.09, 1.09], "C": [1.54]}, "height_over_the_clean_face's_outermost_heavy_atom_ang": 2.4, "binding_energy_eV": {"r²SCAN": 283.66, "RPBE": 283.76, "PBEsol": 283.67}, "shifts": [{"from": "free CCTBA's C bonded to 3 H and C", "eV": {"r²SCAN": -1.1, "RPBE": -1.16, "PBEsol": -1.08}, "initial-state_part_in_r²SCAN_eV": 0.55, "final-state_part_in_r²SCAN_eV": -1.65}], "in_r²SCAN": {"bader_charge_without_and_with_the_hole_e": [-0.02, -1.1], "species'_gain_of_bader_electrons_with_the_hole": 0.6, "range_of_the_like_atoms'_initial-state_shifts_from_this_one_eV": [-0.09, 0.17], "correction_for_the_hole's_images_already_included_eV": -0.06}}, {"line": "Ir 4f7/2", "atom": "Ir10", "which_is": "surface Ir bonded to O and 9 Ir, and to C of the species", "atoms_like_it_with_itself": 2, "bond_lengths_ang": {"O": [2.05], "Ir": "2.63 to 2.95", "species C": [2.09]}, "height_over_the_clean_face's_outermost_heavy_atom_ang": -1.0, "binding_energy_eV": {"r²SCAN": 60.91, "RPBE": 60.91, "PBEsol": 60.91}, "shifts": [{"from": "the substrate's own line", "eV": {"r²SCAN": 0.11, "RPBE": 0.1, "PBEsol": 0.1}, "initial-state_part_in_r²SCAN_eV": -0.07, "final-state_part_in_r²SCAN_eV": 0.18}], "in_r²SCAN": {"bader_charge_without_and_with_the_hole_e": [0.24, 0.08], "correction_for_the_hole's_images_already_included_eV": 0.0}}, {"line": "Ir 4f7/2", "atom": "Ir11", "which_is": "surface Ir bonded to 9 Ir, and to C of the species", "atoms_like_it_with_itself": 1, "bond_lengths_ang": {"Ir": "2.71 to 2.79", "species C": [2.01]}, "height_over_the_clean_face's_outermost_heavy_atom_ang": -1.1, "binding_energy_eV": {"r²SCAN": 60.56, "RPBE": 60.56, "PBEsol": 60.56}, "shifts": [{"from": "the substrate's own line", "eV": {"r²SCAN": -0.25, "RPBE": -0.24, "PBEsol": -0.24}, "initial-state_part_in_r²SCAN_eV": -0.4, "final-state_part_in_r²SCAN_eV": 0.15}], "in_r²SCAN": {"bader_charge_without_and_with_the_hole_e": [0.08, -0.09], "correction_for_the_hole's_images_already_included_eV": 0.0}}], "agreement_of_the_functionals": {"shifts_whose_sign_they_agree_on": 10, "shifts_whose_sign_they_disagree_on": 0, "other_shifts_within_0.1_eV_of_zero_in_one_or_more": 1, "their_mean_span": "0.11 eV, or 10% of the shifts' mean size"}, "clean_face's_top_atoms'_binding_energies_in_r²SCAN_eV": ["O bonded to 3 Ir, 0.0 Å deep: 530.22", "Ir bonded to O and 9 Ir, 1.2 Å deep: 60.71", "Ir bonded to 9 Ir, 1.3 Å deep: 60.08", "Ir bonded to 12 Ir, 3.4 Å deep: 60.88"], "structure": {"about": "In Å, with z along the outward normal. The atoms with lines are numbered, and the rest of the species and the slab's nearest atoms follow.", "cell_ang": [[10.844, 0.0, 0.0], [-5.422, 9.391, 0.0], [0.0, 0.0, 24.0]], "atoms": ["Co1 0.00 0.00 0.00", "C2 -1.78 0.85 -0.57", "O3 0.53 -2.80 -0.04", "O4 0.80 -0.80 2.64", "Co5 -1.23 2.19 1.00", "C6 0.23 -1.78 -0.55", "C7 -1.98 0.35 0.66", "C8 -0.64 1.97 2.66", "C9 -4.37 -0.10 0.98", "Ir10 0.92 0.83 -2.44", "Ir11 -1.86 0.90 -2.58", "C -2.73 -1.95 1.41", "C -2.96 -0.43 1.50", "C -2.88 -0.05 2.98", "C 0.46 -0.46 1.61", "C 1.70 0.47 -0.54", "O 2.80 0.69 -0.17", "C -2.76 3.09 1.26", "O -3.68 3.73 1.48", "O -0.25 1.96 3.73", "C -0.12 3.56 0.71", "O 0.54 4.49 0.66", "H -3.44 -2.44 2.08", "H -1.73 -2.22 1.72", "H -2.89 -2.33 0.40", "H -4.50 -0.44 -0.05", "H -5.12 -0.60 1.60", "H -4.57 0.97 1.00", "H -1.89 -0.28 3.40", "H -3.09 1.01 3.13", "H -3.62 -0.62 3.54", "H -1.53 2.10 -0.57", "Ir -0.38 -1.46 -2.47", "O 0.86 2.66 -1.50", "O -2.00 -2.29 -1.51", "Ir -0.59 3.34 -2.69", "Ir 2.24 -1.45 -2.71", "Ir 3.60 0.93 -2.72", "Ir -4.58 0.85 -2.68", "Ir -3.33 -1.39 -2.69", "Ir -3.16 3.30 -2.67", "Ir -1.86 -0.64 -4.87", "Ir -0.51 1.69 -4.87", "Ir -3.19 1.69 -4.89", "Ir 0.84 -0.64 -4.83", "Ir 2.29 3.33 -2.69", "O -4.57 2.49 -1.45", "Ir 2.19 1.70 -4.89", "Ir -4.56 5.58 -2.73", "Ir -5.89 -1.41 -2.67", "O -7.24 -2.24 -1.40"]}, "run_times": ["the ground state of a slab in VASP, in PBEsol and then RPBE and then r²SCAN (98 atoms): 2,972 s on 16 vCPUs (AMD EPYC).", "a core hole of a slab in VASP, in PBEsol and then RPBE and then r²SCAN, 11 runs (98 atoms): 1,897 to 4,116 s each on 16 vCPUs (AMD EPYC, Intel Xeon)."]}